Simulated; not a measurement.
{"material": "amorphous Hf₇₉Y₂₁ oxide", "family": "amorphous high-κ oxides", "design": {"base": "Hf", "second": "Y", "second_percent": 21, "third": null, "third_percent": 0, "fourth": null, "fourth_percent": 0, "nitrogen": 0}, "nominal_atomic_percent": {"Hf": 27.29, "O": 65.46, "Y": 7.25}, "method": "The learned potential PET-MAD-S 1.6 cooled 6 melts of about 100 atoms (starting temperature 4100 to 4500 K) at 91 to 290 K/ps, with its pressure corrected to DFT's, to 45% of their starting temperature, and then to 300 K in a few ps. r²SCAN+rVV10 then relaxed each glass's atoms and volume at 0 K. Springs kept the hot anions from pairing. So fast a quench leaves more disorder than a real glass has, and the composition may really crystallise or unmix. VASP then calculated the cells in r²SCAN+rVV10 at one k-point, without spin. A cell counts as relaxed if no force is over 0.15 eV/Å. A learned potential proposes how the ions follow a strain or a field, and directions in which it slides are pinned. That can leave one cell's modulus a fifth too high. The moduli are Voigt's averages, an upper bound. Neighbours are counted within 1.32 times the cation's usual distance to its three nearest anions, and their means are over the cations. The mean bond length averages each kind of bond's median. The formation energy is from the elements' crystals and molecules, whose runs had their own cutoff and k-meshes, with no correction. The electrons' responses are plain r²SCAN's. The spectrum is of independent electrons on a finer mesh, with the empty bands raised by HSE06's shift. Tauc's line is fitted where α is 30,000 to 200,000 per cm, and no gap is given where it ends well below the cells' lowest transitions. The index is at 633 nm, from ε∞ in a finite field, with that spectrum's dispersion.", "check_against_measurements": {"summary": "Against measurements on dense films and bulk glasses of oxides and oxynitrides, this method's mean error, and its root-mean-square error in a change, were: density 1% low and 5% (45 cases); Young's modulus 18% low and 21% (29 cases); index 1% high and 3% (34 cases); dielectric constant κ 3% low and 37% (76 cases); Tauc gap 13% low and 23% (31 cases, and 1 with no value). Over amorphous materials of all sorts, they were 1% high and 2% for 50 bond lengths, and 1% high and 13% for 53 coordination numbers. No formation energy or thermal conductivity was compared.", "properties": {"density": {"bar": "met", "least_change_taken_as_resolved": "12%"}, "Young's modulus": {"bar": "missed, with an error in a change of 21% (23% among films), against a bar of 11% and 64% for predicting no change", "least_change_taken_as_resolved": "26%"}, "refractive index": {"bar": "missed, with an error in a change of 4.1% among films, against a bar of 3.5% and 19% for predicting no change", "least_change_taken_as_resolved": "7%"}, "dielectric constant κ": {"bar": "missed, with an error in a change of 37% (45% among films), against a bar of 15% and 90% for predicting no change", "least_change_taken_as_resolved": "57%"}, "Tauc gap": {"bar": "missed, with an error in a change of 23%, against a bar of 9% and 39% for predicting no change", "least_change_taken_as_resolved": "26%"}, "mean bond length": {"bar": "missed, with an error in a change of 2.7% among films, against a bar of 2% and 22% for predicting no change", "least_change_taken_as_resolved": "4%"}, "mean coordination number": {"bar": "missed, with an error in a change of 13% (15% among films), against a bar of 10% and 69% for predicting no change", "least_change_taken_as_resolved": "17%"}}}, "density_g_per_cm3": {"mean": 8.587, "standard_error": 0.059, "cells": 6}, "youngs_modulus_gpa": {"mean": 148.742, "standard_error": 4.166, "cells": 6}, "refractive_index": {"mean": 2.068, "standard_error": 0.006, "cells": 4}, "static_dielectric_constant": {"mean": 19.398, "standard_error": 0.174, "cells": 4}, "tauc_gap_ev": {"mean": 5.468, "standard_error": 0.061, "cells": 4}, "mean_coordination": {"mean": 6.44, "standard_error": 0.024, "cells": 6}, "mean_bond_length_angstrom": {"mean": 2.156, "standard_error": 0.003, "cells": 6}, "formation_energy_ev_per_atom": {"mean": -3.775, "standard_error": 0.004, "cells": 6}, "reuss_lower_bound_on_youngs_modulus_gpa": 138.447, "neighbours": {"Hf": {"O": {"number": 6.276, "median_distance_angstrom": 2.102}}, "O": {"Hf": {"number": 2.61, "median_distance_angstrom": 2.102}, "Y": {"number": 0.791, "median_distance_angstrom": 2.334}}, "Y": {"O": {"number": 7.045, "median_distance_angstrom": 2.334}}}, "spectrum": {"note": "Near and below the gap it includes the defect states that so fast a quench leaves.", "photon_energy_ev": [4.5, 5.0, 5.5, 6.0, 6.5, 7.0, 7.5, 8.0, 8.5], "epsilon_2": [0.0, 0.0, 0.041, 0.374, 1.264, 2.65, 4.064, 5.083, 5.391]}, "notes_on_the_results": {"remarks": ["1 of the 6 melts showed Bragg peaks at first, and ended amorphous only when cooled again, faster.", "HSE06's highest filled and lowest empty levels at Γ, which may be a defect's, lie 5.37, 5.18, 5.41, 5.67 eV apart in the cells. It puts the six levels on each side of the gap 1.10 eV further apart, on average, than r²SCAN does.", "Tauc's line is fitted to the cells' mean r²SCAN spectrum of independent electrons, raised by that much, where α is 30,000 to 200,000 cm⁻¹. α first reaches 10,000 cm⁻¹ at 5.65 eV and 100,000 cm⁻¹ at 6.30 eV.", "The cells' own indices are 2.076, 2.076, 2.051, 2.071, and those cells' mean density is 8.628 g/cm³."]}, "run_times": ["melt and quench on the learned potential PET-MAD-S 1.6 (with VASP's single points, to correct its pressure), 6 runs (96 to 104 atoms): 4,569 to 9,060 s each on 4 vCPUs (Intel Xeon).", "r²SCAN+rVV10 relaxation in VASP, 6 runs (96 to 104 atoms): 366 to 579 s each on 16 vCPUs (AMD EPYC, Intel Xeon).", "r²SCAN response to a field in VASP, 4 runs (96 to 101 atoms): 817 to 2,131 s each on 16 vCPUs (AMD EPYC, Intel Xeon).", "r²SCAN+rVV10 force constants in VASP, 4 runs (96 to 101 atoms): 874 to 1,037 s each on 16 vCPUs (AMD EPYC).", "r²SCAN+rVV10 elastic constants in VASP, 6 runs (96 to 104 atoms): 970 to 1,853 s each on 16 vCPUs (AMD EPYC, Intel Xeon).", "HSE06 levels in VASP, 4 runs (96 to 101 atoms): 330 to 650 s each on 16 vCPUs (AMD EPYC, Intel Xeon).", "r²SCAN optical spectrum in VASP, 4 runs (96 to 101 atoms): 441 to 854 s each on 16 vCPUs (AMD EPYC, Intel Xeon)."]}